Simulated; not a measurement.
{"formula": "CaCuP", "space_group": "P6_3/mmc", "property": "surface energy and work function", "of": {"face": "(1 0 -1 1)", "termination": "half a plane of Ca, with Cu at 0.27 Å beneath it as cut"}, "method": {"name": "r²SCAN on a slab", "program": "dft", "known_error": "In our r²SCAN tests, work functions were 0.2 eV too low on average and up to 0.7 (37 faces of 16 crystals), and five elements' mean surface energies within 21% of measurement; compounds' are untested."}, "notes": ["The surface stress is rough: in our test on one face of a metal, it went from 0.8 to 1.9 N/m with the mesh and the thickness.", "The cut leaves half of one plane on each side, and a face that ends in a whole plane can have very different values.", "The cut breaks 20.2 Ca–Cu (3.04 Å), 14.5 Ca–P (3.04 Å) and 5.8 Cu–P (2.32 Å) bonds per nm², for the two new faces together.", "The slab is bare and stoichiometric. A learned potential (PET-OMat) chose its cut and starting positions, from which r²SCAN relaxed it. A reconstruction may have been missed, and no other thickness was tried."], "caution": "Some of these results are doubtful; see the notes after them.", "structure": {"cell": {"a": 4.01, "c": 7.895}, "sites": [["Ca", "2a", 0, 0, 0], ["Cu", "2c", "1/3", "2/3", 0.25], ["P", "2d", "1/3", "2/3", 0.75]], "relaxed_in": "r²SCAN", "starting_structure": "a calculated one from the Materials Project", "slab": {"atoms": 60, "thickness_A": 15.9, "surface_cell": {"a": 8.02, "b": 8.86, "gamma": 76.9}}}, "values": {"surface_energy_J_per_m2": 1.08, "work_function_eV": null, "tensile_surface_stress_averaged_over_directions_N_per_m": -0.2, "outer_atoms_move_out_from_slab_middle_A": {"Ca": -0.35}}, "ground_state": {"method": "r²SCAN", "program": "dft", "energy_above_hull_meV_per_atom": 0, "magnetic_order": "none"}, "notes_on_the_results": {"notes": ["Those differ slightly, which adds to the error of any difference between the runs, and can by itself fail a check.", "The crystal has next to no gap, but the slab has one of 0.42 eV, and its Fermi level is taken at the middle of that. So its levels are unreliable, and aren't given as values.", "Another cut of this face gives 1.27 J/m², as the mean of its two sides.", "The remaining notes are on the crystal's structure and ground state.", "The ground state's bands, in r²SCAN, touch or overlap only slightly, and that functional can close a real gap."]}, "run_times": {"this_property": ["The learned potential PET-OMat, first guess at the structure, which DFT may not use (6 atoms): 8 s on 4 vCPUs (AMD EPYC).", "The learned potential PET-OMat, screening and relaxations of candidate slabs, 3 runs (at most 112 atoms): from 23 s (1 face) to 2.7 min (13 faces) on 16 vCPUs, summing to 3.7 min.", "r²SCAN relaxation in a fixed cell, 4 runs (cell with vacuum): from 16 s (24 atoms, 54 k-points, 4 steps) to 3.1 min (60 atoms, 25 k-points, 5 steps) on 16 vCPUs, summing to 6.3 min.", "r²SCAN single point, 5 runs: from 35 s (12 atoms, 1,008 k-points) to 2.2 min (30 atoms, 98 k-points, cell with vacuum) on 16 vCPUs, summing to 6.3 min.", "r²SCAN single point, 2 runs (6 atoms): 53 s (2,058 k-points) and 54 s (2,100 k-points) on 4 vCPUs (AMD EPYC).", "r²SCAN single point with band energies, 2 runs (cell with vacuum): 2.9 min (30 atoms, 84 k-points, bands at 21 k-points) and 3.9 min (60 atoms, 49 k-points, bands at 20 k-points) on 16 vCPUs.", "r²SCAN single point (24 atoms, 112 k-points, cell with vacuum): 76 s on 16 vCPUs (Intel Xeon).", "Together these used 6.6 vCPU-hours.", "These runs were for 4 cuts of its faces together."]}}